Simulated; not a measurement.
{"formula": "GaAsO4", "space_group": "P3_121", "property": "the elastic constants, and the bulk, shear and Young's moduli, in a hybrid", "method": {"name": "small strains in a hybrid, starting from the crystal as relaxed in r²SCAN0", "program": "dft", "run_in": "r²SCAN0", "as_run": ["The DFT code strained the relaxed crystal in r²SCAN0. Its stresses are corrected for a coarse k-mesh by runs of r²SCAN."], "by_quantity": ["bulk modulus: r²SCAN0, Hill's mean"], "in_general": "The crystal is strained slightly along each independent direction, in the hybrid that relaxed it and its own magnetic order. Each cell's atoms are relaxed on a coarse k-mesh, and r²SCAN's change of stress on a fine one corrects for that, except in a magnetic or correlated insulator, or where a strain nearly closes r²SCAN's gap. The moduli are Hill's means at 0 K. The DFT code relaxes the crystal and each strained cell's atoms, and gives the stresses. Our own scripts combine them and fit the constants."}, "notes": ["The DFT code strained the relaxed crystal in r²SCAN0. Its stresses are corrected for a coarse k-mesh by runs of r²SCAN."], "structure": {"cell": {"a": 5.007, "c": 11.376}, "sites": [["Ga", "3a", 0.4523, 0, "1/3"], ["As", "3b", 0.4507, 0, "5/6"], ["O", "6c", 0.0871, 0.6855, 0.2819], ["O", "6c", 0.1089, 0.7085, 0.7933]], "relaxed_in": "r²SCAN0", "starting_structure": "a measured one from the Crystallography Open Database"}, "values": {"bulk_modulus_in_GPa": 37, "shear_modulus_in_GPa": 24, "Young's_modulus_in_GPa": 60}, "notes_on_the_results": {"notes": ["Elastic constants in GPa (atoms relaxed under strains of about 1%, x along a and y in the plane of a and b): C₁₁ = 55.5, C₁₂ = 20.7, C₁₃ = 22.4, C₃₃ = 97.9, C₄₄ = 30.6, C₁₄ = 1.4.", "A polycrystal, by Hill's mean: bulk modulus 36.6 GPa, shear modulus 24.2 GPa, Young's modulus 59.5 GPa, Poisson's ratio 0.23.", "Held at the hybrid's lattice and not its own, and with its atoms relaxed, r²SCAN gives a bulk modulus of 38.4 GPa and a shear modulus of 22.6 GPa."]}, "run_times": {"this_calculation": ["r²SCAN relaxation in a fixed cell for the elastic constants, 5 runs (18 atoms, 72 k-points): from 14 s (5 steps) to 39 s (6 steps) on 16 vCPUs, summing to 1.9 min.", "r²SCAN0 relaxation in a fixed cell for the elastic constants, 4 runs (18 atoms, 18 k-points): from 15 s (3 steps) to 21 s (4 steps) on 16 vCPUs (AMD EPYC), summing to 67 s.", "r²SCAN single point for the elastic constants, 8 runs (18 atoms): from 7 s (18 k-points) to 14 s (72 k-points) on 4 vCPUs (AMD EPYC), summing to 85 s.", "Together these used 54 vCPU-minutes."]}}